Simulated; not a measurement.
{"formula": "SrIn2S4", "space_group": "Cmcm", "property": "relaxed structure and formation energy", "method": {"name": "r²SCAN", "program": "dft", "known_error": "On compounds other than oxides and halides in our tests, it missed measured formation enthalpies by 0.06 eV per atom and volumes by 1.6% on average. Its competing phases and elements may have used any of our builds. Put on one zero, their energies agreed within 0.13 meV per atom in nine of ten, but about one magnetic run in fifty ended in another state."}, "notes": ["A learned potential took the relaxation's first steps, and DFT finished it. No distortion of lower symmetry was looked for, except any that an order of spins or orbitals brings, so the crystal may be unstable against one.", "The hull is built from a list of measured and predicted phases of these elements, in the same method. Most of those were relaxed by a learned potential and then loosely by DFT, which in a few left the potential's cell as it was.", "A label such as S1 counts that element's sites, in the structure's order.", "The gap in r²SCAN is typically 20 to 30% too narrow, by our tests."], "structure": {"cell": {"a": 3.945, "b": 12.85, "c": 12.597}, "sites": [["Sr", "4c", 0, 0.1058, 0.25], ["In", "8f", 0, 0.3612, 0.0674], ["S", "4a", 0, 0, 0], ["S", "4c", 0, 0.4405, 0.25], ["S", "8f", 0, 0.2743, 0.6126]], "relaxed_in": "r²SCAN", "before_relaxation": {"source": "a calculated one from the Alexandria database", "space_group": "Cmcm", "cell": {"a": 3.976, "b": 12.989, "c": 12.624}, "sites": [["Sr", "4c", 0, 0.1054, 0.25], ["In", "8f", 0, 0.3613, 0.067], ["S", "4a", 0, 0, 0], ["S", "4c", 0, 0.4419, 0.25], ["S", "8f", 0, 0.2743, 0.6134]]}}, "values": {"formation_energy_eV_per_atom": -1.243, "energy_above_hull_meV_per_atom": 50, "cohesive_energy_eV_per_atom": 3.87, "band_gap_eV": 1.23, "gap_is_direct": false, "least_direct_gap_eV": 1.4, "density_g_per_cm3": 4.63, "volume_Å3_per_atom": 22.81, "magnetic_order": "none", "dimensions_of_bonding": 3, "is_polar": false, "nearest_neighbours_Å": {"In–S": 2.52, "Sr–S": 2.9}, "neighbours": {"Sr": "8 S (2 at 2.90, 4 at 3.04 and 2 at 3.43 Å)", "In": "6 S at 2.52 to 2.79 Å [InS₆ octahedron, uneven bonds, angles 84 to 94°]", "S1": "4 In at 2.79 Å and 2 Sr at 3.43 Å", "S2": "2 In at 2.52 Å (132° apart) and 2 Sr at 2.90 Å", "S3": "3 In (1 at 2.53 and 2 at 2.69 Å) and 2 Sr at 3.04 Å"}, "shortest_distances_of_other_pairs_Å": {"In–In": 3.87, "Sr–Sr": 3.94}, "lowest_mixture_of_other_formulas": [{"formula": "In2S3", "space_group": "I4_1/amd", "share_of_atoms": 0.714, "formation_energy_eV_per_atom": -0.767, "structure_is_from": "the Materials Project"}, {"formula": "SrS", "space_group": "Fm-3m", "share_of_atoms": 0.286, "formation_energy_eV_per_atom": -2.464, "structure_is_from": "the Materials Project"}], "energy_above_that_mixture_meV_per_atom": 9}, "measured": ["Measured on SrIn2S4 (Fddd): volume 25.66 Å³/atom (diffraction)."], "notes_on_the_results": {"notes": ["Through its 8 S, Sr shares faces with 2 Sr, edges with 10 In, and corners with 2 Sr and 4 In. Through its 6 S, In shares edges with 5 Sr and 5 In, and corners with 2 Sr and 3 In (In–S–In 132 to 180°).", "The formation energy is relative to fcc Sr (ferromagnetic in r²SCAN, unlike the real metal; the moments lower that metal by about 8 meV per Sr atom), tetragonal In and orthorhombic S₈.", "The crystal lies 50 meV per atom above another structure of this formula, a measured one (COD 8104369) in space group Fddd. That structure has a formation energy of −1.293 eV per atom and 26.3 Å³ per atom, and is listed with 56 atoms in its primitive cell. On its own mesh of k-points, that structure's gap is 2.7 eV in r²SCAN.", "No moments survive from a start with parallel spins.", "The band gap is indirect, from Γ to the zone-boundary point k = (0.5, 0.5, 0). The least direct gap lies at Γ. Here k is in the reciprocal axes of the conventional cell."]}, "run_times": {"relaxation_and_ground_state": ["The learned potential PET-MAD, first guess at the structure, which DFT may not use (14 atoms): 16 s on 4 vCPUs (AMD EPYC).", "r²SCAN single point, 2 runs (14 atoms): 17 s (40 k-points, spin-polarised) and 18 s (180 k-points) on 4 vCPUs (AMD EPYC).", "r²SCAN relaxation (14 atoms, 40 k-points, 5 steps): 21 s on 4 vCPUs (AMD EPYC).", "r²SCAN single point with band energies (14 atoms, 40 k-points, bands at 50 k-points): 10 s on 16 vCPUs (AMD EPYC).", "r²SCAN single point with band energies (14 atoms, 40 k-points, bands at 18 k-points): 14 s on 4 vCPUs (AMD EPYC).", "Together these used 8.4 vCPU-minutes."]}}